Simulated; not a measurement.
{"formula": "LaCuGa4", "space_group": "Cmcm", "property": "plasma frequency and Fermi velocity", "method": {"name": "r²SCAN", "program": "The DFT code and BoltzTraP2 26.3.1", "known_error": "In our tests on 28 metals, its plasma frequencies missed the measured ones by 13% in the median and were mostly too high, most of all in the magnets Fe and FeSn, at 1.7 and 2.6 times the measured."}, "notes": ["BoltzTraP2 interpolated the bands from 5408 irreducible k-points. The sums over the Fermi surface are at 300 K, without spin–orbit coupling. The plasma frequency is Drude's, unscreened. All electrons are taken to have one mean free path λ, which isn't calculated. Correlations that make electrons heavier are left out."], "structure": {"cell": {"a": 4.213, "b": 16.025, "c": 6.681}, "sites": [["La", "4c", 0, 0.3875, 0.25], ["Cu", "4c", 0, 0.7256, 0.25], ["Ga", "4a", 0, 0, 0], ["Ga", "4c", 0, 0.5757, 0.25], ["Ga", "8f", 0, 0.186, 0.055]], "relaxed_in": "r²SCAN", "starting_structure": "a calculated one from the Alexandria database"}, "values": {"plasma_frequency_eV": 4.47, "rms_fermi_velocity_1e5_m_per_s": 6.49, "resistivity_times_mean_free_path_1e-16_ohm_m2": 17.5, "lowest_plasma_frequency_eV": 4.02, "highest_plasma_frequency_eV": 4.83, "resistivity_times_mean_free_path_along_best_axis_1e-16_ohm_m2": 15.4, "resistivity_times_mean_free_path_along_worst_axis_1e-16_ohm_m2": 21.2}, "ground_state": {"method": "r²SCAN", "program": "dft", "energy_above_hull_meV_per_atom": 81, "magnetic_order": "none"}, "notes_on_the_results": {"notes": ["The plasma frequency is 4.83 eV along a, 4.52 along c and 4.02 along b, with a root mean square of 4.47. On their own k-mesh, these sums have 0.34 states per eV and atom at the Fermi level.", "The resistivity times λ is 15.4 × 10⁻¹⁶ Ω m² along a, 16.9 along c and 21.2 along b, with a harmonic mean of 17.5.", "The remaining notes are on the crystal's structure and ground state.", "The crystal's relaxation began in space group P2_1/m with 12 atoms in the primitive cell, and ended within 0.03 Å of the higher symmetry of space group Cmcm."]}, "run_times": {"this_property": ["r²SCAN single point with band energies, 13 runs (12 atoms, 192 k-points): from 16 s (bands at 320 k-points) to 2.2 min (bands at 1,352 k-points) on 16 vCPUs, summing to 9.3 min.", "BoltzTraP2, band interpolation and Boltzmann transport, 4 runs (12 atoms): from 7 s (6 bands, 102 irreducible k-points) to 29 s (7 bands, 1,956 irreducible k-points) on 4 vCPUs (AMD EPYC), summing to 56 s.", "BoltzTraP2, band interpolation and Boltzmann transport (12 atoms, 7 bands, 5,408 irreducible k-points): 66 s on 32 vCPUs (AMD EPYC).", "Together these used 3.1 vCPU-hours."]}}